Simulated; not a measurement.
{"formula": "MgCd2ZnO4", "space_group": "Imma", "property": "electric field gradients and quadrupole couplings", "method": {"name": "r²SCAN", "program": "dft", "known_error": "In our tests on 74 crystals, 83 quadrupole couplings of various elements lay typically 10% from the measured ones, and within 25% four times in five, though small ones can be far off."}, "notes": ["The gradients are for atoms at rest. Vzz is the tensor's principal value of largest size. A coupling is the size of eQVzz/h, for the isotope's tabulated quadrupole moment Q (Stone, IAEA, INDC(NDS)-0833, 2021). A site's number counts its element's sites in the structure's order.", "The remaining notes are on the crystal's structure and ground state.", "The gap of an oxide of Zn, Cd, In or tetravalent Sn in r²SCAN is often half the real one."], "values": {"sites": {"Mg": {"Vzz_1e21_V_per_m2": -0.6, "asymmetry": 0.03, "isotope": "25Mg", "quadrupole_coupling_size_MHz": 2.89, "highest_NQR_line_MHz": 0.867}, "Cd1": {"Vzz_1e21_V_per_m2": 3.4, "asymmetry": 0.37}, "Cd2": {"Vzz_1e21_V_per_m2": 3.24, "asymmetry": 0.31}, "Zn": {"Vzz_1e21_V_per_m2": -1.79, "asymmetry": 0.3, "Vzz_axis": "at 49° to its shortest bond (to O)", "isotope": "67Zn", "quadrupole_coupling_size_MHz": 5.28, "highest_NQR_line_MHz": 1.56}, "O1": {"Vzz_1e21_V_per_m2": 1.77, "asymmetry": 0.25, "isotope": "17O", "quadrupole_coupling_size_MHz": 1.1, "highest_NQR_line_MHz": 0.325}, "O2": {"Vzz_1e21_V_per_m2": -1.84, "asymmetry": 0.23, "isotope": "17O", "quadrupole_coupling_size_MHz": 1.14, "highest_NQR_line_MHz": 0.339}}}, "structure": {"cell": {"a": 6.327, "b": 6.345, "c": 8.975}, "sites": [["Mg", "4c", 0.25, 0.25, 0.25], ["Cd", "4a", 0, 0, 0], ["Cd", "4d", 0.25, 0.25, 0.75], ["Zn", "4b", 0, 0, 0.5], ["O", "8h", 0, 0.0206, 0.2577], ["O", "8i", 0.2314, 0.25, 0.4894]], "relaxed_in": "r²SCAN", "starting_structure": "a calculated one from the Alexandria database"}, "ground_state": {"method": "r²SCAN", "program": "dft", "energy_above_hull_meV_per_atom": 77, "magnetic_order": "none"}, "run_times": {"this_property": ["r²SCAN single point with electric field gradients (16 atoms, 6×6×6 k-mesh): 11 s on 4 vCPUs (AMD EPYC)."]}}